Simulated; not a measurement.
{"formula": "C11H19N3O3", "space_group": "P1", "property": "effective masses", "method": {"name": "r²SCAN+rVV10 without spin–orbit coupling or phonons, as the bare bands' conductivity masses, averaged over each edge's carriers at 300 K", "program": "The DFT code and BoltzTraP2 26.3.1"}, "notes": ["A carrier's mass is the harmonic mean over directions.", "The distance to the next band is the least at one k-point, among the states within 0.1 eV of the edge.", "A density-of-states mass gives the effective density of states at 300 K, and can lie under the conductivity mass where a band isn't parabolic.", "Coordinates of k are in the reciprocal axes of the conventional cell.", "The remaining notes are on the crystal's structure and ground state.", "In a crystal of molecules, the gap in r²SCAN+rVV10 was typically 35 to 45% narrower than by G₀W₀ in our tests."], "values": {"electron_mass_mₑ": 5.2, "electron_masses_by_direction_mₑ": {"at 7° from [110]": 3.8, "at 20° from [1−10]": 4.2, "at 11° from the normal to the ab plane": 13}, "electron_density_of_states_mass_mₑ": 4.7, "effective_density_of_conduction_states_at_300_K_per_cm3": 2.6e+20, "conduction_bottom_at": "zone-boundary point k = (0.5, 0, 0)", "distance_to_the_next_conduction_band_eV": 0.2, "hole_mass_mₑ": 11, "hole_masses_by_direction_mₑ": {"at 27° from a": 6.7, "at 10° from [10−1]": 10, "at 10° from the normal to the ac plane": 29}, "hole_density_of_states_mass_mₑ": 9.5, "effective_density_of_valence_states_at_300_K_per_cm3": 7.3e+20, "valence_top_at": "zone-boundary point k = (0, 0.5, 0)", "distance_to_the_next_valence_band_eV": 0.1}, "structure": {"cell": {"a": 5.569, "b": 7.221, "c": 8.06, "alpha": 107.35, "beta": 92.27, "gamma": 105.06}, "sites": [["C", "1a", 0, 0, 0], ["C", "1a", -0.0119, 0.9317, 0.6651], ["C", "1a", 0.1973, 0.4158, 0.2798], ["C", "1a", 0.284, 0.4611, 0.7656], ["C", "1a", 0.4495, 0.0241, 0.4042], ["C", "1a", 0.4649, 0.6663, 0.8499], ["C", "1a", 0.7282, 0.0971, 0.888], ["C", "1a", 0.7574, 0.2899, 0.3328], ["C", "1a", 0.8384, 0.9162, 0.8159], ["C", "1a", 0.8605, 0.5195, 0.1493], ["C", "1a", 0.9246, 0.3457, 0.1959], ["H", "1a", 0.0762, 0.8089, 0.6288], ["H", "1a", 0.1356, 0.0737, 0.7017], ["H", "1a", 0.1073, 0.4781, 0.7171], ["H", "1a", 0.2019, 0.0412, 0.9971], ["H", "1a", 0.2189, 0.5367, 0.4035], ["H", "1a", 0.255, 0.2933, 0.3066], ["H", "1a", 0.2463, 0.3857, 0.8644], ["H", "1a", 0.3194, 0.4729, 0.1927], ["H", "1a", 0.2612, 0.0407, 0.3855], ["H", "1a", 0.3558, 0.3684, 0.6577], ["H", "1a", 0.4308, 0.8631, 0.3743], ["H", "1a", 0.5289, 0.1036, 0.5404], ["H", "1a", 0.5911, 0.004, 0.1635], ["H", "1a", 0.6734, 0.4714, 0.0778], ["H", "1a", 0.6845, 0.6121, 0.6553], ["H", "1a", 0.8717, 0.6419, 0.2705], ["H", "1a", 0.8641, 0.9192, 0.5513], ["H", "1a", 0.946, 0.9051, 0.0832], ["H", "1a", 0.9962, 0.5751, 0.0687], ["O", "1a", 0.431, 0.7818, 0.9894], ["O", "1a", 0.5641, 0.1545, 0.8337], ["O", "1a", 0.7702, 0.4192, 0.4763], ["N", "1a", 0.6105, 0.1002, 0.2883], ["N", "1a", 0.6608, 0.718, 0.7646], ["N", "1a", 0.8923, 0.1728, 0.0382]], "relaxed_in": "r²SCAN+rVV10", "starting_structure": "a measured one from the Crystallography Open Database"}, "ground_state": {"method": "r²SCAN+rVV10", "program": "dft", "energy_above_hull_meV_per_atom": 133, "magnetic_order": "none"}, "notes_on_the_results": {"notes": ["The remaining notes are on the crystal's structure and ground state.", "Its volume ends 7% smaller than in the measured structure from which it began. The calculation leaves out thermal and zero-point expansion."], "on_the_method": {"known_error": "We have no test on crystals of molecules or on bands as narrow as its electrons' and holes', whose masses depend strongly on the functional, and whose real carriers often hop as small polarons."}}, "run_times": {"this_property": ["r²SCAN+rVV10 single point with band energies, 4 runs (36 atoms, 36 k-points): from 11 s (bands at 106 k-points) to 28 s (bands at 320 k-points) on 16 vCPUs (AMD EPYC), summing to 93 s.", "BoltzTraP2, band interpolation and Boltzmann transport (36 atoms, 5 bands, 363 irreducible k-points): 4 s on 4 vCPUs (AMD EPYC).", "Together these used 25 vCPU-minutes."]}}